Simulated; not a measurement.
{"formula": "NdBO3", "space_group": "P-1", "property": "quasiparticle band gap", "method": {"name": "G₀W₀ from r²SCAN, without phonons or spin–orbit coupling", "program": "our DFT code", "known_error": "In our tests on five crystals with 4f electrons in the core, to which it gave 4 to 7 eV, G₀W₀ from r²SCAN lay 0.4 to 2.2 eV above the measured gap, mostly an edge of absorption, which real 4f levels can lower."}, "notes": ["The 4f electrons of Nd are held in the core, so this is the gap between the other bands, and any 4f level inside it is missed. There is no harder PAW file with that core, so every run has the usual one for Nd.", "Excitons absorb light below this gap: by some tens of meV in a covalent semiconductor, by up to several tenths of an eV in an oxide, and by 1 to 4 eV where molecular ions or separate groups, such as NO₂⁻ or VO₄³⁻, hold them.", "Our DFT code gives the quasiparticle levels, and our own scripts extrapolate them in plane waves and k-points and interpolate them onto a denser mesh of k-points.", "Coordinates of k are in the reciprocal axes of the conventional cell.", "The remaining notes are on the crystal's structure and ground state.", "A real form can lie above another if it is made at high pressure or temperature. DFT can also misrank two forms, as r²SCAN puts rutile above anatase, and hcp Co above bcc.", "Nd is calculated as trivalent, with its 4f electrons held in the core, so their moment and levels are left out. Its PAW file is pslibrary's, regenerated with an added f projector that was set by agreement with VASP."], "caution": "Some of these results are doubtful; see the notes after them.", "structure": {"cell": {"a": 6.313, "b": 6.576, "c": 6.576, "alpha": 93.77, "beta": 107.98, "gamma": 107.18}, "sites": [["Nd", "2i", 0.0627, 0.3475, 0.2711], ["Nd", "2i", 0.4365, 0.215, 0.8093], ["B", "2i", 0.0233, 0.7864, 0.2423], ["B", "2i", 0.4954, 0.2742, 0.2745], ["O", "2i", 0.0265, 0.0268, 0.767], ["O", "2i", 0.0877, 0.3601, 0.6469], ["O", "2i", 0.1481, 0.7171, 0.1301], ["O", "2i", 0.3753, 0.8308, 0.799], ["O", "2i", 0.3794, 0.3843, 0.1284], ["O", "2i", 0.4629, 0.2705, 0.4684]], "relaxed_in": "r²SCAN", "starting_structure": "a measured one from the Crystallography Open Database"}, "values": {"band_gap_eV": 7.89, "gap_type": "direct, or nearly so", "valence_top_at": "Γ", "conduction_bottom_at": "Γ", "least_direct_gap_eV": 7.89, "numerical_error_eV": 0.1, "quasiparticle_weight_at_valence_top": 0.79, "quasiparticle_weight_at_conduction_bottom": 0.85, "gap_between_the_same_states_in_r²SCAN_eV": 5.87, "gap_between_the_same_states_with_bare_exchange_eV": 15.6}, "ground_state": {"method": "r²SCAN", "program": "our DFT code", "energy_above_hull_meV_per_atom": 6, "band_gap_eV": 5.64, "magnetic_order_without_4f_moments": "none"}, "notes_on_the_results": {"notes": ["Other k-points, in another valley or along a flat band, lie so near an edge in energy that whether the gap is direct is too close to tell. Taken at face value, the valence band is 0.04 eV lower at a point near k = (0.14, 0.14, 0.11) than at Γ.", "In r²SCAN the conduction-band bottom lies elsewhere, at the zone-boundary point k = (0.5, −0.5, 0). G₀W₀ puts the band there 0.11 eV above its own bottom.", "On 32 k-points, with the screening and the empty bands cut off at 100 eV, G₀W₀'s gap is an unconverged 7.30 eV. Extrapolating the mesh, from 12 and 32 points, changes that by −0.01 eV. Extrapolating the basis, by runs with harder PAW files and cutoffs of up to 260 eV on a coarser mesh, and by a remainder that is fitted to higher cutoffs in small cells, changes it by +0.60 eV. The numerical error is about ±0.10 eV, mostly from the basis.", "Leaving out phonons usually makes so wide a gap wider than the real one, but G₀W₀ itself can fall short here, and the two errors then partly cancel: against measured gaps with the phonons' narrowing removed, G₀W₀ from r²SCAN was 0.3 eV too narrow in MgO and 0.9 in LiF.", "The remaining notes are on the crystal's structure and ground state.", "The crystal lies 6 meV per atom above another structure of this formula, a measured one (COD 7209470) in space group Pnma."]}, "run_times": {"this_property": ["Our DFT code, G₀W₀@r²SCAN quasiparticle energies with their ground state, 4 runs (20 atoms): from 14 s (2 k-points, 619 bands, 100 eV screening cutoff) to 51 s (12 k-points, 619 bands, 100 eV screening cutoff) on 4 vCPUs (Intel Xeon), summing to 2.4 min.", "Our DFT code, G₀W₀@r²SCAN quasiparticle energies with their ground state, 2 runs (20 atoms): 60 s (2 k-points, 2,390 bands, 260 eV screening cutoff) and 96 s (32 k-points, 619 bands, 100 eV screening cutoff) on 16 vCPUs (Intel Xeon).", "Our DFT code, r²SCAN single point with band energies (20 atoms, 48 k-points, bands at 17 k-points): 10 s on 16 vCPUs (Intel Xeon).", "Together these used 54 vCPU-minutes."]}}